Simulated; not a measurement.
{"formula": "GeTeSe", "space_group": "P1", "property": "one free layer's structure and bands, and the energy to peel it off the crystal", "method": {"name": "r²SCAN+rVV10, with HSE06 for the gap that is marked so", "program": "dft", "known_error": "In our tests its exfoliation energies lay within the wide scatter of measurements for three crystals and 35% under the one measurement for a fourth, the gaps of 11 monolayers were on average a fifth narrower than tunnelling spectra give on a substrate (which itself narrows them), and the ionisation energies of three dichalcogenides were within 0.15 eV of the usual values on a substrate, so that with the narrow gaps their affinities came out 0.4 to 0.6 eV too large, while wide-gap BN's ionisation energy was 1.5 eV too small. Those tests were all without HSE06."}, "notes": ["X lies along the layer's a, and Y along its b.", "The layer is polar, so its ionisation energies and affinities are for its lower face and then its upper one, by the heights in its structure.", "The layer's other figures leave out spin–orbit coupling.", "The shortest contact between the crystal's layers is Te–Te.", "The layer was relaxed with about 14 Å of vacuum between its images, keeping its symmetry, and wasn't tested for distortions or unstable vibrations. Its cell is converged to about 0.3% by its stress, with any steps made between relaxations in fixed cells.", "The space group and the ground state are the bulk crystal's, as are the sizes of the errors in the later notes, though their warnings about the method hold for the layer too."], "caution": "Some of these results are doubtful; see the notes after them.", "structure": {"free_layer": {"layer_group_in_its_standard_setting": "p1", "cell": {"a": 3.836, "b": 6.489, "gamma": 90.08}, "columns": ["element", "x", "y", "height_Å"], "atoms": [["Ge", 0.0011, 0.0046, -0.939], ["Ge", 0.0344, 0.5338, 1.182], ["Te", 0.4991, 0.142, -2.405], ["Te", 0.9089, 0.1443, 1.467], ["Se", 0.0361, 0.6392, -1.068], ["Se", 0.542, 0.6654, 2.405]], "relaxed_in": "r²SCAN+rVV10"}, "bulk_crystal": {"cell": {"a": 3.849, "b": 6.477, "c": 7.692, "alpha": 97.2, "beta": 102.47, "gamma": 90.5}, "sites": [["Ge", "1a", 0, 0, 0], ["Ge", "1a", 0.1528, 0.5751, 0.292], ["Te", "1a", 0.0392, 0.1877, 0.3216], ["Te", "1a", 0.4128, 0.1046, 0.8005], ["Se", "1a", 0.02, 0.6314, 0.9882], ["Se", "1a", 0.7349, 0.7234, 0.4626]], "relaxed_in": "r²SCAN+rVV10", "starting_structure": "a calculated one from the Alexandria database"}}, "values": {"exfoliation_energy_meV_per_Å2": 15.3, "exfoliation_energy_meV_per_atom": 64, "layer_band_gap_eV": 0.56, "layer_gap_is_direct": null, "layer_least_direct_gap_eV": 0.63, "layer_least_direct_gap_at": "Y", "layer_band_gap_hse06_eV": 0.98, "layer_band_gap_with_spin_orbit_eV": 0.59, "layer_ionisation_energy_eV": [4.9, 5.02], "layer_electron_affinity_eV": [4.34, 4.46], "layer_step_in_vacuum_level_eV": 0.11, "layer_magnetic_order": "none", "layer_thickness_between_outermost_nuclei_Å": 4.81, "layer_strain_when_freed_percent": {"least": -0.5, "greatest": 0.4}, "layer_spacing_in_the_crystal_Å": 7.45, "shortest_contact_between_layers_Å": 3.76}, "ground_state": {"method": "r²SCAN+rVV10", "program": "dft", "energy_above_hull_meV_per_atom": 72, "magnetic_order": "none"}, "notes_on_the_results": {"notes": ["The layer's gap comes out indirect, with its valence top at Y and its conduction bottom at S, but by under 0.1 eV, too little for the method to settle.", "In HSE06, by the DFT code, at the same positions and without spin–orbit coupling or a dipole correction, the layer's gap is 0.98 eV, direct or nearly so. The crystal's gap in HSE06 is 0.84 eV.", "In the DFT code's r²SCAN+rVV10, with no dipole correction, the layer's gap is 0.59 eV with spin–orbit coupling and 0.56 eV without.", "The remaining notes are on the crystal's structure and ground state.", "In r²SCAN+rVV10, a gap as narrow as this crystal's is often half the real one, or less."]}, "run_times": {"this_property": ["r²SCAN+rVV10 single point, 7 runs (6 atoms, 200 k-points): 7 to 11 s each on 16 vCPUs (AMD EPYC), summing to 66 s.", "r²SCAN+rVV10 single point, 3 runs (6 atoms, cell with vacuum): from 11 s (24 k-points) to 19 s (40 k-points) on 4 vCPUs (AMD EPYC), summing to 47 s.", "r²SCAN+rVV10 relaxation in a fixed cell, 5 runs (6 atoms, 40 k-points, cell with vacuum): from 8 s (5 steps) to 15 s (6 steps) on 16 vCPUs (AMD EPYC), summing to 56 s.", "r²SCAN+rVV10 single point with band energies, 4 runs (6 atoms, 40 k-points, cell with vacuum): from 11 s (bands at 28 k-points) to 17 s (bands at 126 k-points) on 16 vCPUs (AMD EPYC), summing to 55 s.", "HSE06 single point with band energies (6 atoms, 30 k-points, bands at 2 k-points): 23 s on 32 vCPUs (AMD EPYC).", "HSE06 single point with band energies (6 atoms, 84 k-points, bands at 5 k-points): 27 s on 16 vCPUs (AMD EPYC).", "r²SCAN+rVV10+SOC single point with band energies (6 atoms, 24 k-points, bands at 11 k-points, cell with vacuum): 13 s on 16 vCPUs (AMD EPYC).", "Together these used 73 vCPU-minutes."]}}